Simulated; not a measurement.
{"formula": "AgZr2Se4", "space_group": "Fd-3m", "property": "relaxed structure and formation energy", "method": {"name": "r²SCAN+rVV10", "program": "dft", "known_error": "On compounds with a large volume per atom in our tests, it missed measured formation enthalpies by 0.06 eV per atom and volumes by 1.7% on average. Its competing phases and elements may have used any of our builds. Put on one zero, their energies agreed within 0.13 meV per atom in nine of ten, but about one magnetic run in fifty ended in another state."}, "notes": ["A learned potential took the relaxation's first steps, and DFT finished it. No distortion of lower symmetry was looked for, except any that an order of spins or orbitals brings, so the crystal may be unstable against one.", "The hull is built from a list of measured and predicted phases of these elements, in the same method. Most of those were relaxed by a learned potential and then loosely by DFT, which in a few left the potential's cell as it was.", "In our tests the cohesive energies of 22 transition metals missed by 0.4 eV per atom on average, and a compound carries its elements' errors in proportion.", "The states at the Fermi level are averaged over about 0.1 eV.", "The formation energy is relative to fcc Ag, ω-Zr (lower in r²SCAN+rVV10 than its usual form) and trigonal Se.", "Our list of phases has no other structure of this formula, so none was compared."], "values": {"formation_energy_eV_per_atom": -1.249, "energy_above_hull_meV_per_atom": 97, "cohesive_energy_eV_per_atom": 4.95, "band_gap_eV": 0.0, "states_at_fermi_level_per_eV_per_atom": 0.56, "unenhanced_sommerfeld_coefficient_mJ_per_K2_per_mol_of_atoms": 1.32, "density_g_per_cm3": 5.79, "volume_Å3_per_atom": 24.84, "magnetic_order": "none", "dimensions_of_bonding": 3, "is_polar": false, "nearest_neighbours_Å": {"Ag–Se": 2.56, "Zr–Se": 2.71}, "neighbours": {"Ag": "4 Se at 2.56 Å [AgSe₄ tetrahedron]", "Zr": "6 Se at 2.71 Å [ZrSe₆ octahedron, angles 86 to 94°]", "Se": "1 Ag at 2.56 Å and 3 Zr at 2.71 Å"}, "shortest_distances_of_other_pairs_Å": {"Zr–Zr": 3.95}, "lowest_mixture_of_other_formulas": [{"formula": "ZrSe2", "space_group": "P-3m1", "share_of_atoms": 0.857, "formation_energy_eV_per_atom": -1.57, "structure_is_from": "the Materials Project"}, {"formula": "Ag", "share_of_atoms": 0.143}], "energy_above_that_mixture_meV_per_atom": 97}, "structure": {"origin_choice": 2, "cell": {"a": 11.163}, "sites": [["Ag", "8a", 0.125, 0.125, 0.125], ["Zr", "16d", 0.5, 0.5, 0.5], ["Se", "32e", 0.2575, 0.2575, 0.2575]], "relaxed_in": "r²SCAN+rVV10", "before_relaxation": {"source": "a calculated one from the Alexandria database", "space_group": "Fd-3m", "origin_choice": 2, "cell": {"a": 11.282}, "sites": [["Ag", "8a", 0.125, 0.125, 0.125], ["Zr", "16d", 0.5, 0.5, 0.5], ["Se", "32e", 0.2578, 0.2578, 0.2578]]}}, "notes_on_the_results": {"notes": ["Through its 4 Se, Ag shares corners with 12 Zr. Through its 6 Se, Zr shares edges with 6 Zr, and corners with 6 Ag.", "No lower state came from starting with parallel or opposed spins."]}, "run_times": {"relaxation_and_ground_state": ["The learned potential PET-MAD, first guess at the structure, which DFT may not use (14 atoms): 17 s on 4 vCPUs (AMD EPYC).", "r²SCAN+rVV10 single point, 7 runs (14 atoms): from 8 s (128 k-points, light settings) to 32 s (3×3×3 k-mesh, spin-polarised) on 4 vCPUs (Intel Xeon), summing to 2.8 min.", "r²SCAN+rVV10 single point, 3 runs (spin-polarised, light settings): from 12 s (14 atoms, 5×5×5 k-mesh) to 1.8 min (28 atoms, 64 k-points) on 16 vCPUs (Intel Xeon), summing to 2.7 min.", "r²SCAN+rVV10 relaxation (14 atoms, 5×5×5 k-mesh, 5 steps): 7 s on 16 vCPUs (AMD EPYC).", "r²SCAN+rVV10 single point with band energies (14 atoms, 5×5×5 k-mesh, bands at 47 k-points): 8 s on 16 vCPUs (Intel Xeon).", "Together these used 60 vCPU-minutes."]}}